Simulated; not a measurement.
{"formula": "Cs2HfMo3O12", "space_group": "C2/c", "property": "band gap under pressure", "method": {"name": "r²SCAN, from cells of slightly less and more volume with the shape and atoms relaxed, at 0 K", "program": "dft", "known_error": "In our tests of r²SCAN on nine mostly stiff crystals without moments, the gap's dE/d ln V was on average 1.0 eV from the measured one and its dE/dP 7 meV per GPa, though a soft crystal's error per GPa can be many times that."}, "notes": ["The slopes leave out spin–orbit coupling, which can change them.", "The remaining notes are on the crystal's structure and ground state.", "In a wide-gap oxide of Ti, V, Nb, Ta, Mo or W, the gap in r²SCAN is typically 0 to 15% below the measured edge of absorption, by our tests."], "caution": "Some of these results are doubtful; see the notes after them.", "structure": {"cell": {"a": 19.428, "b": 6.987, "c": 10.799, "beta": 105.46}, "sites": [["Cs", "8f", 0.1665, 0.4666, 0.065], ["Hf", "4a", 0, 0, 0], ["Mo", "4e", 0, 0.613, 0.25], ["Mo", "8f", 0.1306, 0.096, 0.3201], ["O", "8f", 0.0104, 0.2407, 0.8928], ["O", "8f", 0.0741, 0.4689, 0.2693], ["O", "8f", 0.0766, 0.1392, 0.4319], ["O", "8f", 0.0806, 0.0986, 0.1515], ["O", "8f", 0.1657, 0.1306, 0.8532], ["O", "8f", 0.2032, 0.2474, 0.3469]], "relaxed_in": "r²SCAN", "starting_structure": "a calculated one from the Open Quantum Materials Database"}, "values": {"gap_slope_with_pressure_meV_per_GPa": null, "gap_slope_with_log_volume_eV": null, "least_direct_gap_slope_with_log_volume_eV": null, "hydrostatic_bulk_modulus_GPa": 21.0}, "ground_state": {"method": "r²SCAN", "program": "dft", "energy_above_hull_meV_per_atom": 0, "band_gap_eV": 4.22, "band_gap_with_spin_orbit_eV": 4.21, "magnetic_order": "none"}, "notes_on_the_results": {"notes": ["With 2% less and more volume (steps of 0.02 in ln V), and the shape and atoms relaxed, the pressure changes by +0.46 and −0.38 GPa, which is a bulk modulus of 21.0 GPa. Each 1% of volume changes a by 0.46%, b by 0.57% and c by −0.02%, and the angles too.", "The r²SCAN gap changes by −24 meV when squeezed and by +7 meV when stretched. Those make no single slope. The squeezed side alone gives a dE/d ln V of 1.19 eV and the stretched side 0.36, and neither counts as a result.", "The least direct gap changes by −22 meV when squeezed and by +8 meV when stretched. Those make no single slope. The squeezed side alone gives a dE/d ln V of 1.10 eV and the stretched side 0.38, and neither counts as a result."]}, "run_times": {"this_property": ["r²SCAN relaxation in a fixed cell, 9 runs (36 atoms, 72 k-points): from 24 s (3 steps) to 2.4 min (6 steps) on 16 vCPUs, summing to 11 min.", "r²SCAN single point with band energies, 3 runs (36 atoms, 16 k-points): from 12 s (bands at 25 k-points) to 23 s (bands at 27 k-points) on 16 vCPUs, summing to 52 s.", "Together these used 3.2 vCPU-hours."]}}